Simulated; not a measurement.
{"formula": "ZrCuAg2", "space_group": "Pmm2", "property": "electric field gradients and quadrupole couplings", "method": {"name": "r²SCAN", "program": "dft", "known_error": "In our tests on 74 crystals, 83 quadrupole couplings of various elements lay typically 10% from the measured ones, and within 25% four times in five, though small ones can be far off."}, "notes": ["The gradients are for atoms at rest. Vzz is the tensor's principal value of largest size. A coupling is the size of eQVzz/h, for the isotope's tabulated quadrupole moment Q (Stone, IAEA, INDC(NDS)-0833, 2021). A site's number counts its element's sites in the structure's order."], "caution": "Some of these results are doubtful; see the notes after them.", "structure": {"cell": {"a": 2.953, "b": 3.339, "c": 6.983}, "sites": [["Zr", "1a", 0, 0, 0], ["Cu", "1d", 0.5, 0.5, 0.2406], ["Ag", "1a", 0, 0, 0.4509], ["Ag", "1d", 0.5, 0.5, 0.7049]], "relaxed_in": "r²SCAN", "starting_structure": "a calculated one from the Alexandria database"}, "values": {"sites": {"Zr": {"Vzz_1e21_V_per_m2": -4.92, "asymmetry": 0.8, "isotope": "91Zr", "quadrupole_coupling_size_MHz": 21.0, "highest_NQR_line_MHz": 5.73}, "Cu": {"Vzz_1e21_V_per_m2": -0.9, "asymmetry": 0.18, "Vzz_axis": "along c", "isotope": "63Cu", "quadrupole_coupling_size_MHz": 4.79, "highest_NQR_line_MHz": 2.41}, "Ag1": {"Vzz_1e21_V_per_m2": -2.08, "asymmetry": 0.19}, "Ag2": {"Vzz_1e21_V_per_m2": 2.04, "asymmetry": 0.58}}}, "ground_state": {"method": "r²SCAN", "program": "dft", "energy_above_hull_meV_per_atom": 102, "magnetic_order": "none"}, "notes_on_the_results": {"notes": ["By Löwdin's projections, Cu's d orbitals hold 9.72 electrons, and dxy + dx²−y² − (dxz + dyz)/2 − dz² is +0.01, with z along the axis of Vzz. These counts move charge from anions to cations, so they compare only between sites with like neighbours, and to about 0.03 electron. A positive imbalance makes Vzz more positive, but uneven p orbitals, which aren't counted, often outweigh it.", "At Zr, Ag1 and Ag2, a coarser mesh of k-points may change the gradient by up to a quarter, or by 0.04 × 10²¹ V/m² where it is small."]}, "run_times": {"this_property": ["r²SCAN single point with electric field gradients, 2 runs (4 atoms): 28 s (5,376 k-points) and 1.9 min (14,256 k-points) on 16 vCPUs (Intel Xeon).", "r²SCAN single point (4 atoms, 3,040 k-points): 98 s on 4 vCPUs (Intel Xeon).", "Together these used 44 vCPU-minutes."]}}